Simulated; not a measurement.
{"step": "Mo(N(CH3)2)4* → Mo(N(CH3)2)3* + N(CH3)2*", "covered_by": "B*, 42 in the cell, or 24.0 a nm²", "face": "Mo(110)", "about": "Part of a network of reactions for the thermal atomic layer deposition of Mo on itself. The slab was cut from the crystal at rev-vdW-DF2's lattice (a = 3.149 Å), and is 6.7 Å thick, with its lowest 50% of atoms held. In rev-vdW-DF2's tests of this slab with Cl, CO and an adatom, a finer k-mesh than the energies' moved an energy of adsorption by up to 0.03 eV (1.5%), a wider cell (where the site was the same) by 0.02 eV (0.8%), and more held layers by 0.02 eV (0.9%), where the percentages are of those energies' mean size. ", "method": "Plane-wave PAW DFT in our DFT code. rev-vdW-DF2 made the structures and vibrations, from starts that learned potentials proposed, and r²SCAN+rVV10, optB88-vdW and RPBE are single points on those structures. optB88-vdW is close kin to rev-vdW-DF2, so their agreement shows little. RPBE has no dispersion, so it binds large fragments too weakly, to the slab and to each other. A star marks what is adsorbed. Energies are electronic, with no zero-point energy unless they say so. PET-MAD ran with D3 dispersion. The slab is Mo100, with its lowest 50 atoms held, in a cell of 1.75 nm² by 27.5 Å, with a dipole correction. Its k-mesh is 2×2 shifted for structures and 3×3 for energies, which are extrapolated from a Gaussian smearing of 0.2 eV. Each energy had a search for lower electronic states. rev-vdW-DF2's also tested for a magnet, and the other methods have spin only where it found one. In a bond or a structure the slab's atoms are marked (s) and the layer's (l), and z is from the slab's highest atom under the layer alone. Atoms count as bonded within 1.22 times the sum of their covalent radii plus 0.1 Å, and hollows of different stacking aren't told apart. Wavenumbers are with the slab held still, so by the reduced mass the stretch of a bond to one of its atoms is too low, by up to about half where that atom is much the lighter. The layer is held still too, so the stretch of a heavy atom's bond to one of its light atoms can be several times too low. The layer serves as the surface. Its atoms stay near their places in the lowest arrangement found in which all touch the slab, and none of the slab's moves by over about 1.8 Å. Each energy is taken against that layer alone. Whatever the equation names is added to the whole layer. Whether such a layer would form, or last at a process's temperature, isn't tested here. Each reactant and product is at its lowest found, in a cell of its own with the whole layer.", "the_layer_alone_in_rev-vdW-DF2": {"copies_by_their_bonds": {"B to 3 Mo": 34, "B to 4 Mo": 5, "B to 1 Mo": 3}, "contacts_of_bonding_length_between_copies": {"B–B": 69}}, "search": "The learned potential PET-MAD began 18 scans and 40 guesses with the bonds half made, and refined the lowest. DFT tried 1 of its lowest paths, and a lower one may exist. Moves between sites are taken to be faster than the step.", "known_errors": ["Against 15 barriers of small molecules on Ru, Rh, Ir and NiAl, derived from measurements (three are those of functionals that match molecular beams, one of them RPBE), the mean absolute error was 0.41 eV (46% of the mean size) in rev-vdW-DF2, 0.50 (55%) in r²SCAN+rVV10, 0.35 (39%) in optB88-vdW and 0.16 (18%) in RPBE. On average rev-vdW-DF2 put the 7 from the gas 0.56 eV (77%) too low, the 5 splittings on the surface 0.29 eV (31%) too low and the 3 recombinations 0.28 eV (22%) too high. In rev-vdW-DF2, 29 differences between them of over 0.2 eV (0.87 on average) were 58% off, and 86% had the right sign. So rev-vdW-DF2 missed our pass mark (0.2 eV and 25%, with differences under 50% off and 85% right in sign). RPBE met it. Trends between faces are barely tested. No measured case had a halogen, a precursor or a large ligand, or was on Mo or a silicide.", "In all 26 whole reactions that were checked against tabulated enthalpies (of metal halides, carbonyls and RuO₄), all four methods put the way from the gaseous precursor to the film too far uphill, by a mean 1.6 to 1.9 eV a molecule (47% to 57% of the mean size). Their spread doesn't show this error, and how it's shared among the steps is unknown.", "That check is of clean faces. Among spectators only two values were checked, water's binding among O on Ru and CO's barrier to burning among O on Rh (with 0.44 of a layer, against the measured 0.5), and the mean absolute error was 0.18 eV (20% of the mean size) in rev-vdW-DF2, 0.33 (37%) in r²SCAN+rVV10, 0.18 (21%) in optB88-vdW and 0.27 (30%) in RPBE. These are too few for a pass.", "A lower arrangement may exist. A fragment that is no step's reactant has seldom had such a start.", "Of 161 random states and tops on covered faces, a search twice as long from another seed found one lower by over 0.1 eV for 29 (18%), by 1.12 eV at most, and only a higher one for 25. It found one for 1 of the 2 that had none.", "In 14 random cases with no spin in the narrower cells, VASP's r²SCAN+rVV10 gave the saddles' heights over their two ends within 0.008 eV of this program's on average (1.0% of their mean size), and 0.04 eV at worst."], "outcome": "The top is a saddle that was converged on DFT's forces, with a negative curvature along its mode. DFT relaxations from its two sides gave the structures before and after it. Those could stop at 0.05 eV/Å, so either may be a shelf and no true minimum.", "top_above_the_reactants_eV": {"covered": {"rev-vdW-DF2": 0.11, "r²SCAN+rVV10": 0.07, "optB88-vdW": -0.04, "RPBE": -0.07, "range": "0.18 eV, of values near zero (0.15 eV without RPBE)"}}, "top_above_the_free_molecule_eV": {"covered": {"rev-vdW-DF2": -4.25, "r²SCAN+rVV10": -4.35, "optB88-vdW": -4.31, "RPBE": -1.05, "range": "3.30 eV, 95% of their mean size (0.10 eV without RPBE)", "signs": "agree"}, "clean": {"rev-vdW-DF2": -3.96, "r²SCAN+rVV10": -4.35, "optB88-vdW": -3.94, "RPBE": -0.52}}, "rise_of_the_top_from_the_clean_face_eV": {"rev-vdW-DF2": -0.29, "r²SCAN+rVV10": 0.0, "optB88-vdW": -0.38, "RPBE": -0.53, "range": "0.53 eV, 177% of their mean size (0.38 eV without RPBE)", "signs": "too near zero to tell"}, "rates": {"about": "By transition-state theory, at kT/h over the highest in free energy of the top and the two sides, with no tunnelling, diffusion or count of equivalent paths. Where two fragments meet, a constant is per site, and is to be multiplied by both coverages. The adsorbate's atoms vibrate harmonically on a rigid slab, with imaginary modes and those under 50 cm⁻¹ raised to that, which understates the entropy of what is loosely bound. They leave out the layer's own vibrations and the entropy of its arrangements. The products apart have no energy here, so no rise to them is counted.", "°C": [200, 300, 400], "forward": {"rev-vdW-DF2_zero_point_change_to_the_top_eV": -0.05, "rev-vdW-DF2_prefactor_over_the_top_at_300_°C_per_s": "2.4e+13", "log10_rate_constant_per_s": {"rev-vdW-DF2": [12.6, 12.8, 13.0], "r²SCAN+rVV10": [13.0, 13.1, 13.1], "optB88-vdW": [13.0, 13.1, 13.1], "RPBE": [13.0, 13.1, 13.1], "range": [0.4, 0.3, 0.1], "range_without_RPBE": [0.4, 0.3, 0.1]}}, "from_the_gas": {"about": "Of an ideal gas that is trapped at every collision, and then either leaves or takes this step, on 15 sites a nm².", "collisions_per_site_and_s_at_10_Pa": [4900.0, 4400.0, 4100.0], "log10_chance_per_collision": {"rev-vdW-DF2": [0.0, 0.0, 0.0], "r²SCAN+rVV10": [0.0, 0.0, 0.0], "optB88-vdW": [0.0, 0.0, 0.0], "RPBE": [-3.7, -5.0, -5.9], "range": [3.7, 5.0, 5.9], "range_without_RPBE": [0.0, 0.0, 0.0]}}}, "in_rev-vdW-DF2": {"apart": {"Mo(N(CH3)2)4*": "Mo to 6 B; N to 1 B (×2)"}, "along_the_path": {"before": {"eV_against_the_top_on_the_structures_mesh": -0.02, "parting_Mo1–N24_Å": 2.48, "bonded": "Mo to 5 B; N to 1 B (×2)"}, "top": {"eV_against_the_top_on_the_structures_mesh": 0.0, "parting_Mo1–N24_Å": 2.82, "bonded": "Mo to 5 B; N to 1 B (×2)"}, "after": {"eV_against_the_top_on_the_structures_mesh": -1.1, "parting_Mo1–N24_Å": 3.98, "bonded": "Mo to 5 B; N to 1 B; N to 2 B"}}, "at_the_top": {"bonds_to_the_slab_Å": {"Mo1–B(l)": [2.25, 2.29, 2.31, 2.46, 2.58], "N15–B(l)": [1.51], "N24–B(l)": [1.55]}, "own_bonds_Å": {"Mo1–N6": 2.01, "C2–N6": 1.46, "N6–C7": 1.46, "Mo1–N15": 2.27, "C11–N15": 1.48, "N15–C16": 1.48, "C20–N24": 1.47, "N24–C25": 1.48, "Mo1–N33": 1.99, "C29–N33": 1.47, "N33–C34": 1.46}, "bader_charge_e": -0.19, "bader_charges_e": {"Mo1": 1.64, "C2": 0.33, "N6": -1.05, "C7": 0.32, "C11": 0.3, "N15": -1.33, "C16": 0.3, "C20": 0.32, "N24": -1.26, "C25": 0.31, "C29": 0.32, "N33": -1.0, "C34": 0.31}, "work_function_eV": {"the_layer_alone": 5.47, "with_it": 4.05}, "wavenumbers_cm-1": "4 58 92 101 114 121 134 145 156 162 181 194 197 204 215 234 247 262 275 282 293 302 314 315 326 331 343 349 355 357 364 368 396 403 454 537 543 568 571 909 920 927 939 999 1003 1005 1019 1039 1050 1061 1070 1093 1098 1108 1113 1116 1125 1127 1135 1196 1205 1210 1227 1372 1375 1377 1380 1395 1396 1401 1405 1408 1411 1414 1418 1422 1425 1428 1434 1437 1439 1441 1445 1450 1457 1460 1466 2859 2867 2878 2886 2890 2894 2898 2904 2920 2927 2931 2948 2968 2985 3002 3010 3031 3035 3037 3045 3046 3053 3068 3071", "structure_Å": "Mo1 0.00 0.00 3.38; C2 -0.75 1.17 6.12; H3 0.34 1.20 6.18; H4 -1.13 0.49 6.91; H5 -1.15 2.17 6.37; N6 -1.21 0.74 4.81; C7 -2.66 0.88 4.75; H8 -3.05 0.65 3.76; H9 -3.16 0.22 5.50; H10 -2.95 1.92 4.99; C11 -0.42 -3.16 3.80; H12 -0.65 -3.15 4.87; H13 0.67 -3.13 3.65; H14 -0.82 -4.08 3.37; N15 -1.06 -1.99 3.16; C16 -2.50 -2.03 3.50; H17 -3.05 -1.25 2.96; H18 -2.62 -1.91 4.59; H19 -2.91 -3.01 3.20; C20 -0.14 3.64 4.21; H21 -1.20 3.40 4.07; H22 0.11 3.54 5.27; H23 0.03 4.69 3.91; N24 0.71 2.73 3.41; C25 2.03 2.68 4.06; H26 1.89 2.31 5.09; H27 2.50 3.68 4.09; H28 2.70 1.99 3.54; C29 1.04 -1.36 5.86; H30 -0.04 -1.35 6.02; H31 1.53 -0.86 6.72; H32 1.40 -2.40 5.85; N33 1.41 -0.67 4.62; C34 2.85 -0.79 4.45; H35 3.15 -1.85 4.30; H36 3.20 -0.22 3.58; H37 3.37 -0.42 5.35; B(l) -0.59 -1.50 1.81; B(l) 1.17 -1.43 1.58; B(l) -1.17 0.12 1.39; B(l) 1.71 0.22 1.63; B(l) 0.28 1.09 1.39; B(l) 0.55 2.96 1.88"}}, "notes": ["Where a top lies below the reactants or the products, the barrier is only the rise to the higher of those."], "doubts": ["Some of these results are doubtful; see the notes after them."], "notes_on_the_results": {"doubts": ["On a rigid slab the saddle has no imaginary mode, so its lowest one is left out of the rates.", "The top moves an atom of the slab or the layer by 0.86 Å, so it doesn't simply lie on the face as that was cut."]}, "run_times": ["a search for a fragment's layers with the learned potential PET-MAD (142 atoms): 2,885 s on 16 vCPUs (AMD EPYC).", "anneals by molecular dynamics, and relaxations with a learned potential, and not DFT (142 atoms): 61 s on one shared H100.", "relaxations with a learned potential, and not DFT (142 atoms): 2 s on one shared H100.", "rev-vdW-DF2 relaxation of a slab in our DFT code, 5 runs (142 atoms): 243 to 569 s each on 16 vCPUs (AMD EPYC, Intel Xeon).", "rev-vdW-DF2 single point on a slab in our DFT code, with a search for lower electronic states, 2 runs (142 atoms): 99 to 507 s each on 16 vCPUs (AMD EPYC).", "a search for a fragment's poses with the learned potential PET-MAD (179 atoms): 3,565 s on 16 vCPUs (AMD EPYC).", "a search for a step's saddles with the learned potential PET-MAD (179 atoms): 1,540 s on 16 vCPUs (AMD EPYC).", "rev-vdW-DF2 search for a saddle and its ends in our DFT code, with the learned potential PET-MAD choosing the steps (179 atoms): 1,641 s on 16 vCPUs (AMD EPYC).", "a run of our DFT code that needed more memory, 2 runs (142 to 179 atoms): 368 to 521 s each on 16 vCPUs (AMD EPYC, Intel Xeon).", "rev-vdW-DF2 single point on a slab in our DFT code, with a search for lower electronic states, 2 runs (142 to 179 atoms): 543 to 698 s each on 32 vCPUs (AMD EPYC, Intel Xeon).", "r²SCAN+rVV10 single point on a slab in our DFT code, with a search for lower electronic states, 2 runs (142 to 179 atoms): 422 to 1,025 s each on 16 vCPUs (AMD EPYC, Intel Xeon).", "optB88-vdW single point on a slab in our DFT code, with a search for lower electronic states, 2 runs (142 to 179 atoms): 166 to 337 s each on 16 vCPUs (AMD EPYC, Intel Xeon).", "RPBE single point on a slab in our DFT code, with a search for lower electronic states, 2 runs (142 to 179 atoms): 144 to 147 s each on 16 vCPUs (AMD EPYC).", "rev-vdW-DF2 force constants of an adsorbate by finite differences in our DFT code, 7 runs (179 atoms): 1,206 to 4,389 s each on 16 vCPUs (AMD EPYC, Intel Xeon)."]}